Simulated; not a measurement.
{"formula": "Ti3NbSe8", "space_group": "R-3m", "property": "optical response and colour of a metal", "method": {"name": "r²SCAN+rVV10", "program": "dft", "known_error": "In our tests on 21 metals, its reflectance near 633 nm missed the measured one by 4 percentage points in the median, but by 19 to 28 in copper, TiN and AuAl₂, and in an earlier test by 38 in VN."}, "notes": ["The spectrum is that of independent particles, without local fields or spin–orbit coupling. The free electrons' damping isn't calculated, but taken as 0.1 eV. The transitions between bands are smeared by 0.1 eV, and their lifetimes, which would smooth peaks and dips, are left out.", "A reflectance is a flat surface's at normal incidence, and the colour is that of its mirror reflection in daylight. They and ε are means over polarisations. The film is free-standing and has that mean ε, and the sunlight is AM1.5G. The sphere is far smaller than the wavelength, and a value for a range is a mean over photon energy. The dip is the lowest clear local minimum from 390 to 750 nm, and its place is only rough.", "Local fields would change ε most for light polarised perpendicular to its layers.", "The lowest plasmon is taken as the first energy at which ε₁ rises through zero with an ε₂ under 2, or under 5 if that zero is sharp. The strongest peak of energy loss can lie far higher. Over 8 eV ε₁ often grazes zero, so the plasmon can be many eV wide, and another zero could have counted. Its energy hasn't been tested against measurement."], "values": {"unscreened_plasma_energy_of_free_electrons_eV": 2.78, "least_unscreened_plasma_energy_over_polarisations_eV": 1.08, "polarisation_of_plasmon_and_onset": "across c", "lowest_plasmon_eV": 19.72, "interband_onset_eV": null, "reflectance_percent": {"450 nm": 27, "550 nm": 26, "633 nm": 43, "650 nm": 45}, "permittivity_at_633_nm": {"ε1": 0.27, "ε2": 6.5}, "dip_in_reflectance": {"wavelength_nm": 490, "reflectance_percent": 22}, "interband_ε2": {"0.5 eV": 13, "0.75 eV": 9.5, "1 eV": 12, "1.25 eV": 15, "1.5 eV": 16, "2 eV": 5.9, "3 eV": 6.3, "5 eV": 10}, "colour_CIELAB": {"L*": 61, "a*": 16, "b*": 5, "C*": 17}, "sunlight_absorbed_by_an_opaque_piece_percent": 60, "daylight_through_a_10_nm_film_percent": 62, "width_of_hyperbolic_range_eV": 0.12, "absorption_of_a_small_sphere_in_water_um2_per_um3": {"400 to 700 nm": 16, "700 to 1350 nm": 5.9}, "mean_interband_ε2_from_800_to_2500_nm": 13}, "structure": {"cell": {"a": 7.047, "c": 18.947}, "sites": [["Ti", "9d", 0.5, 0, 0.5], ["Nb", "3b", 0, 0, 0.5], ["Se", "6c", 0, 0, 0.2477], ["Se", "18h", 0.1646, 0.8354, 0.084]], "relaxed_in": "r²SCAN+rVV10", "starting_structure": "a calculated one from the Alexandria database"}, "ground_state": {"method": "r²SCAN+rVV10", "program": "dft", "energy_above_hull_meV_per_atom": 25, "magnetic_order": "none"}, "notes_on_the_results": {"notes": ["The free electrons' plasma energy is 2.78 eV (3.3 across c and 1.1 along c). The plasmon is given for light polarised across c, where the crystal conducts best. That polarisation's ε₁ first rises through zero at 0.82 eV, but with an ε₂ of 17 that is too damped to count as a plasmon. The lowest zero that is sharp, or has little loss, is the plasmon at 19.72 eV.", "Up to 8 eV, the mean ε₂ of the transitions between bands has local peaks of 17 at 1.4 eV and 13 at 4.3 eV. For light polarised across c, the ε₂ of the transitions between bands is already over 1 at 0.3 eV, the lowest energy that is looked at, so no onset is given. A clear window, in which it stays under 1 just above the plasmon, is looked for only where the plasmon lies under 5 eV.", "At 633 nm, by axis, ε is −3.7 + 7.3i across c and 8.3 + 4.8i along c. Depending on the polarisation, it reflects 51% across c and 28% along c, a contrast of 23 points.", "Between 0.5 and 5 eV, a small sphere of it in water absorbs with its most prominent peak at 2.08 eV, where its cross-section for each volume is 26 μm² per μm³ and ε is −1.7 + 5.6i for the polarisation that absorbs most. By 5 eV that cross-section has risen further, to 47. The sphere's plasmon needs ε₁ near −3.5 and a small ε₂.", "From 0.37 eV to 0.49 eV the crystal is hyperbolic: ε₁ is negative for one polarisation and positive for another, and in both larger in size than ε₂. The loss matters least at 0.39 eV, where ε is −55 + 39i across c and 3.7 + 2.3i along c. Its lower end is set by the positive ε₁, and just beyond it ε is 2.4 + 2.8i along c. Its upper end is set by the negative ε₁, and just beyond it ε is −27 + 27i across c.", "The remaining notes are on the crystal's structure and ground state.", "The crystal's relaxation began in space group C2/m with 12 atoms in the primitive cell, and ended within 0.03 Å of the higher symmetry of space group R-3m."]}, "run_times": {"this_property": ["r²SCAN+rVV10 single point with independent-particle optics (12 atoms, 6×6×6 k-mesh, 188 bands, k·p interpolation between the k-points): 71 s on 16 vCPUs (AMD EPYC)."]}}